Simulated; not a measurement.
{"formula": "Cu2CdGeSe3S", "space_group": "Cm", "property": "point defect", "of": {"defect": "In on Cd's site"}, "method": {"name": "DD-RSH-CAM supercell at one k-point, with the atoms held where r²SCAN left them after a search in PBEsol, and corrected for its size", "program": "VASP 6.6.1, with our DFT code for the band gap and the permittivities, and pydefect 0.10.1 for the correction", "known_error": "Seventeen donors' levels were 0.19 eV from measured ones on average, but the six deeper than 0.1 eV were 0.4 off and the worst 1.7."}, "notes": ["Those differ slightly, which adds to the error of any difference between the runs, and can by itself fail a check.", "Charges from +1 to −3 were calculated, in a supercell of 48 atoms whose images lie 10.5 Å apart. There, at one mean-value k-point, away from Γ, VASP relaxed 19 defect structures with PBEsol, and then, with r²SCAN, the best at each charge that the defect held. A relaxation stops, often at its first step in the second functional, once it is predicted to gain under 4 meV more in the first or 8 meV in the second, and that gain is counted. One that runs out of steps may have up to 50 meV left. The size correction (after Kumagai and Oba) uses a static permittivity of 11.6 to 12.0 by axis, from our DFT code's perturbation theory with r²SCAN. That functional gives this crystal a direct gap of only 0.30 eV, so the permittivity is a rough one, from a coarse k-mesh that avoids the points of high symmetry.", "Only the nearest neighbours are listed, so longer bonds may be left out.", "A shallow level's depth isn't the hybrid's own, since the model takes its mass and permittivity from the study in r²SCAN.", "The remaining notes are on the crystal's structure and ground state.", "r²SCAN puts Cu's and Ag's filled d levels too high, so such a compound's gap is typically 0.6 to 1.1 eV too narrow, and can close."], "structure": {"cell": {"a": 8.054, "b": 8.074, "c": 6.76, "beta": 126.05}, "sites": [["Cu", "4b", 0, 0.2356, 0], ["Cd", "2a", 0.4869, 0, 0.4781], ["Ge", "2a", 0.9993, 0, 0.4831], ["Se", "2a", 0.6307, 0, 0.2102], ["Se", "4b", 0.1311, 0.2315, 0.757], ["S", "2a", 0.0929, 0, 0.2239]], "relaxed_in": "r²SCAN", "starting_structure": "a calculated one from the Open Quantum Materials Database"}, "values": {"host_band_gap_eV": 1.39, "stable_charges": [1, 0], "transition_levels": [{"charges": "+1/0", "above_valence_band_eV": 1.38, "below_conduction_band_eV": 0.01, "kind": "shallow donor"}]}, "ground_state": {"method": "r²SCAN", "program": "our DFT code", "energy_above_hull_meV_per_atom": 9, "magnetic_order": "none"}, "notes_on_the_results": {"notes": ["VASP then ran DD-RSH-CAM on three of the defect's structures and on the perfect cell, with the atoms held. Those are the states that were stable in r²SCAN or might become so, and the hybrid hasn't tested any other charge. The valence-band top is the perfect cell's highest level, moved by r²SCAN's step from its k-point to the true top, and the gap of 1.4 eV is DD-RSH-CAM's by our DFT code. DD-RSH-CAM's share of exact exchange falls from 100% at short range to 9% at long range, which is the inverse of the crystal's electronic permittivity, and is half way between at 0.4 Å. In our tests DD-RSH-CAM gives Cu₂O its measured gap, but makes those of CuCl, CuBr and CuI 0.5 to 0.8 eV too wide.", "As the Fermi level rises through the gap, the defect's charge goes from +1 to 0. (+1/0) is shallow: no deeper state of its electron was found, and a hydrogen-like model with a calculated band mass of 0.1 free-electron masses binds it by roughly 0.01 eV. No negative state was found to be stable in the gap (though the crossing (+1/−1) lies only 0.37 eV inside the conduction band).", "Counting from the valence-band top, the study from r²SCAN's energies, in HSE06's gap of 1.0 eV, has (+1/0) shallow, about 0.01 eV from the conduction-band bottom by a hydrogen-like model.", "At a charge of +1, it has 1 S at 2.53 Å and 3 Se at 2.61 Å, where Cd had 1 S at 2.57 Å and 3 Se at 2.65 Å."]}, "run_times": {"this_property": ["Our DFT code, r²SCAN DFPT permittivity and Born charges with their ground state (8 atoms, 245 k-points, 1,215-point k-mesh for the density and further k-points of its own for the field's response): 3.1 min on 16 vCPUs (AMD EPYC).", "Our DFT code, RPA@r²SCAN dielectric matrix at one q-point with its ground state (8 atoms, 4 k-points, 741 empty bands, 150 eV screening cutoff): 42 s on 16 vCPUs (AMD EPYC).", "Our DFT code, DD-RSH-CAM single point (8 atoms, 80 k-points): 2.3 min on 16 vCPUs (AMD EPYC).", "Our DFT code, DD-RSH-CAM's screened stand-in single point with band energies (8 atoms, 80 k-points, bands at 1 k-point): 1.9 min on 16 vCPUs (AMD EPYC).", "Our DFT code, r²SCAN single point (8 atoms, 60 k-points): 16 s on 4 vCPUs (Intel Xeon Platinum 8175M).", "Our DFT code, HSE06 single point with band energies (8 atoms, 80 k-points, bands at 1 k-point): 80 s on 16 vCPUs (AMD EPYC).", "Our DFT code, r²SCAN single point with band energies (8 atoms, 5×5×5 k-mesh, bands at 4 k-points): 15 s on 4 vCPUs (AMD EPYC).", "Our DFT code, r²SCAN DFPT permittivity and Born charges with their ground state (8 atoms, 48 k-points): 2.5 min on 16 vCPUs (AMD EPYC).", "Our DFT code, r²SCAN DFPT Γ-point phonons with their ground state (8 atoms, 48 k-points): 15 min on 16 vCPUs (AMD EPYC).", "pydefect, finite-size charge corrections, 21 runs: 2 to 3 s each on 4 vCPUs, summing to 46 s.", "Its runs, timed or not, include those on the perfect crystal, and the semilocal search for the defect's structures."]}}